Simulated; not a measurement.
{"formula": "CsPaWO6", "space_group": "Imma", "property": "electric field gradients and quadrupole couplings", "method": {"name": "r²SCAN", "program": "dft", "known_error": "In our tests on 74 crystals, 83 quadrupole couplings of various elements lay typically 10% from the measured ones, and within 25% four times in five, though small ones can be far off."}, "notes": ["The gradients are for atoms at rest. Vzz is the tensor's principal value of largest size. A coupling is the size of eQVzz/h, for the isotope's tabulated quadrupole moment Q (Stone, IAEA, INDC(NDS)-0833, 2021). A site's number counts its element's sites in the structure's order. The gradients are calculated with harder PAW data than usual, which can change the gradients at elements other than Pa by about a tenth.", "Spin–orbit coupling is left out, which can move the gradients at and beside Pa and W. In our tests it moved some heavy elements' by next to nothing, and Bi's in Bi₂Se₃ by over half.", "The remaining notes are on the crystal's structure and ground state.", "Few compounds of Pa have been made, so a missing competing phase is likelier than usual.", "Where empty 5f levels set the gap, that in r²SCAN can be far narrower than a hybrid functional's, and we haven't tested it against measurement.", "With spin–orbit coupling a gap in r²SCAN is usually too narrow, so it needn't be nearer the real one than the gap without."], "caution": "Some of these results are doubtful; see the notes after them.", "values": {"sites": {"Cs": {"Vzz_1e21_V_per_m2": 0.55, "asymmetry": 0.75, "isotope": "133Cs", "quadrupole_coupling_size_MHz": 0.046, "highest_NQR_line_MHz": 0.009}, "Pa": {"Vzz_1e21_V_per_m2": -5.3, "asymmetry": 0.87, "Vzz_axis": "at 13° to its shortest bond (to O)"}, "W": {"Vzz_1e21_V_per_m2": 10.8, "asymmetry": 0.08}, "O1": {"Vzz_1e21_V_per_m2": 3.53, "asymmetry": 0.1, "isotope": "17O", "quadrupole_coupling_size_MHz": 2.19, "highest_NQR_line_MHz": 0.655}, "O2": {"Vzz_1e21_V_per_m2": -0.29, "asymmetry": 0.74, "isotope": "17O", "quadrupole_coupling_size_MHz": 0.178, "highest_NQR_line_MHz": 0.049}, "O3": {"Vzz_1e21_V_per_m2": -1.4, "asymmetry": 0.59, "isotope": "17O", "quadrupole_coupling_size_MHz": 0.867, "highest_NQR_line_MHz": 0.245}}}, "structure": {"cell": {"a": 7.453, "b": 7.91, "c": 10.874}, "sites": [["Cs", "4e", 0, 0.25, 0.6135], ["Pa", "4a", 0, 0, 0], ["W", "4c", 0.25, 0.25, 0.25], ["O", "4e", 0, 0.25, 0.2925], ["O", "4e", 0, 0.25, 0.9236], ["O", "16j", 0.2075, 0.0789, 0.1299]], "relaxed_in": "r²SCAN", "starting_structure": "a calculated one from the Alexandria database"}, "ground_state": {"method": "r²SCAN", "program": "dft", "energy_above_hull_meV_per_atom": 27, "magnetic_order": "none"}, "notes_on_the_results": {"notes": ["Where the asymmetry is near 1, Vzz's sign and axis say little."]}, "run_times": {"this_property": ["r²SCAN single point with electric field gradients (18 atoms, 5×5×5 k-mesh, 800 eV cutoff): 3.0 min on 4 vCPUs (Intel Xeon)."]}}